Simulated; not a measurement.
{"formula": "Zn3SeS2", "space_group": "Cc", "property": "doping limits", "method": {"name": "r²SCAN supercells of the charged native defects, at one k-point, corrected for their size, and set against HSE06's band edges", "program": "VASP 6.6.1, with our DFT code for the band edges and the permittivity, and pydefect 0.10.1 for the correction", "known_error": "Where two crystals' limits differed by 0.75 eV or more, the one with the lower value had reached the higher measured carrier density in 26 of 26 p-type pairs, mostly against three oxides, and 36 of 47 n-type ones, and in wide gaps the limits can be too hopeful by 0.7 eV or more."}, "notes": ["The limits are from vacancies of Zn, Se and S; interstitial Zn, Se and S; the antisites S on Zn, Se on Zn, Zn on S and Zn on Se. Net charges are in brackets, with any spin. With its electrons paired, each is taken at its usual charges, or, if it has none, at growing charges of both signs, up to one that is too great for it, and beyond 4 only as far as its ions' full charges lead. Unpaired electrons are tried where one of those states has a level for them. A listed state needn't be the defect's stable one anywhere in the gap, and at a high charge may include carriers that the host traps beside it. The supercell has 48 atoms, and its images lie 10.3 Å apart. There, at one mean-value k-point, away from Γ, VASP relaxed 70 defect structures with PBEsol, and then, with r²SCAN, each defect's best at each charge that it held. A relaxation stops, often at its first step in the second functional, once it is predicted to gain under 4 meV more in the first or 8 meV in the second, and that gain is counted. One that runs out of steps may have up to 50 meV left. The size correction (after Kumagai and Oba) uses a static permittivity of 8.9.", "A limit is the Fermi level at which the first of these native defects costs nothing, and says nothing of whether a dopant dissolves or is shallow.", "The remaining notes are on the crystal's structure and ground state.", "The gap in r²SCAN is typically 20 to 30% too narrow, by our tests."], "caution": "Some of these results are doubtful; see the notes after them.", "values": {"host_band_gap_eV": 2.98, "p_type_limit_above_valence_band_eV": -0.32, "n_type_limit_below_conduction_band_eV": 0.03, "growth_for_these_limits": "the best for each doping"}, "structure": {"cell": {"a": 6.712, "b": 11.63, "c": 6.71, "beta": 109.46}, "sites": [["Zn", "4a", 0, 0.0828, 0], ["Zn", "4a", 0.0152, 0.2437, 0.5009], ["Zn", "4a", 0.0183, 0.4102, 0.0132], ["Se", "4a", 0.386, 0.0848, 0.1288], ["S", "4a", 0.3857, 0.2524, 0.6301], ["S", "4a", 0.3865, 0.417, 0.1297]], "relaxed_in": "r²SCAN", "starting_structure": "a calculated one from the Alexandria database"}, "ground_state": {"method": "r²SCAN", "program": "our DFT code", "energy_above_hull_meV_per_atom": 6, "magnetic_order": "none"}, "notes_on_the_results": {"notes": ["Aligned by the mean electrostatic potential, HSE06's valence-band top lies 0.40 eV below r²SCAN's, and its conduction-band bottom 0.21 eV above r²SCAN's, whose gap is 2.37 eV with the supercell's settings. The chemical potentials are bounded by the crystal's competing phases, calculated in our DFT code with r²SCAN at 0 K. Any lower form of its own formula is ignored. These energies put the crystal 6 meV per atom above its competing phases of other formulas, which is within the functional's error, so it is taken as level with them, which narrows the chemical potentials' range or fixes them.", "p-type limit: −0.32 eV, counted from the valence-band top into the gap, and so inside the band. Only with the Fermi level there would interstitial Zn (2+) cost nothing. In a gap this wide, the error in that edge leaves it open whether p-type doping is hindered. This is with chemical potentials, counted from the elements at 0 K, of −1.70 eV for Zn, 0.00 eV for Se and −0.26 eV for S, in equilibrium with elemental Se, solid ZnS from the Materials Project and solid ZnSe from the Materials Project.", "In that growth, with the Fermi level at the valence-band top, the formation energies, in the order in which the donors would pin it, are 0.64 eV for interstitial Zn (2+), 0.88 eV for the Se vacancy (2+), 0.89 eV for the S vacancy (2+), 1.04 eV for Se on Zn (2+), 3.33 eV for Zn on Se (4+), 3.34 eV for Zn on S (4+), 2.01 eV for S on Zn (2+), 3.39 eV for Zn on S (3+, spin 1/2), 3.45 eV for Zn on Se (3+, spin 1/2), 1.33 eV for Se on Zn (+, spin 1/2), 3.23 eV for Zn on S (2+), 3.26 eV for Zn on Se (2+), 2.15 eV for S on Zn (+, spin 1/2), 3.14 eV for interstitial Zn (+, spin 1/2), 4.64 eV for Zn on Se (+, spin 1/2) and 4.68 eV for Zn on S (+, spin 1/2). Where a defect costs more at a greater charge, by these energies it never takes that charge with the Fermi level in the gap. Interstitial Zn (2+) has 2 S at 2.34 Å, 2 Se at 2.43 Å and 1 Zn at 2.86 Å.", "n-type limit: 0.03 eV, counted from the conduction-band bottom into the gap. With the Fermi level there, the Zn vacancy (2−) costs nothing. The mean of this limit and that from DD-RSH-CAM's edge is too near zero to tell whether n-type doping is hindered. This is with chemical potentials, counted from the elements at 0 K, of 0.00 eV for Zn, −1.70 eV for Se and −1.96 eV for S, in equilibrium with elemental Zn, solid ZnS from the Materials Project and solid ZnSe from the Materials Project.", "In that growth, with the Fermi level at the conduction-band bottom, the formation energies, in the order in which the acceptors would pin it, are −0.06 eV for the Zn vacancy (2−), 1.30 eV for the S vacancy (2−), 1.45 eV for the Se vacancy (2−), 2.29 eV for the S vacancy (3−, spin 1/2), 4.72 eV for Zn on S (4−), 3.65 eV for Zn on Se (3−, spin 1/2), 4.91 eV for Zn on Se (4−), 2.48 eV for Zn on Se (2−), 3.75 eV for Zn on S (3−, spin 1/2), 2.55 eV for Zn on S (2−), 1.77 eV for the S vacancy (−, spin 1/2), 1.95 eV for the Se vacancy (−, spin 1/2), 4.22 eV for interstitial S (2−), 4.57 eV for interstitial Se (2−), 2.43 eV for Zn on Se (−, spin 1/2), 2.45 eV for Zn on S (−, spin 1/2), 4.83 eV for interstitial Se (−, spin 1/2) and 5.03 eV for interstitial S (−, spin 1/2). Where a defect costs more at a greater charge, by these energies it never takes that charge with the Fermi level in the gap. Around the Zn vacancy (2−), its 3 nearest S (at first 2.35 Å away) move about 0.05 Å inwards, and its nearest Se (at first 2.44 Å away) moves about 0.2 Å inwards.", "HSE06 often falls short in a gap this wide. DD-RSH-CAM, a hybrid whose exact exchange follows the crystal's screening in r²SCAN, puts the band edges 3.7 eV apart, by our DFT code and without spin–orbit coupling. With its edges in place of HSE06's, the same defects would give a p-type limit of 0.06 eV and an n-type limit of 0.31 eV. In our tests on four oxides and nitrides, published n-type limits lay within about 0.2 eV of DD-RSH-CAM's, and three p-type ones between the two hybrids'.", "S on Zn (4+), S on Zn (3+), Se on Zn (4+) and Se on Zn (3+) are left out, since each doesn't hold that charge here, and takes electrons from the valence band or from distant atoms. Whether a defect holds a charge was tested only in PBEsol or r²SCAN, so a state that is left out might be held with the Fermi level between r²SCAN's band edge and HSE06's. The p-type limit lies beyond r²SCAN's own band edge, so such a state could pin the Fermi level sooner."]}, "run_times": {"this_property": ["Our DFT code, r²SCAN single point (12 atoms, 36 k-points): 7 s on 4 vCPUs (Intel Xeon 6975P-C).", "Our DFT code, HSE06 single point with band energies (12 atoms, 36 k-points, bands at 1 k-point): 80 s on 16 vCPUs (AMD EPYC).", "Our DFT code, r²SCAN single point with band energies (12 atoms, 100 k-points, bands at 4 k-points): 27 s on 4 vCPUs (AMD EPYC).", "Our DFT code, r²SCAN DFPT Γ-point phonons, permittivity and Born charges with their ground state (12 atoms, 4×4×4 k-mesh, further k-points of its own for the field's response): 79 s on 16 vCPUs (AMD EPYC).", "pydefect, finite-size charge corrections, 104 runs: 2 to 6 s each on 4 vCPUs, summing to 3.9 min.", "Our DFT code, r²SCAN DFPT permittivity and Born charges with their ground state (12 atoms, 4×4×4 k-mesh, further k-points of its own for the field's response): 42 s on 16 vCPUs (AMD EPYC).", "Our DFT code, RPA@r²SCAN dielectric matrix at one q-point with its ground state (12 atoms, 3 k-points, 1,030 empty bands, 150 eV screening cutoff): 44 s on 16 vCPUs (AMD EPYC).", "Our DFT code, DD-RSH-CAM single point (12 atoms, 36 k-points): 2.1 min on 16 vCPUs (AMD EPYC).", "Our DFT code, DD-RSH-CAM's screened stand-in single point with band energies (12 atoms, 36 k-points, bands at 1 k-point): 2.0 min on 16 vCPUs (AMD EPYC).", "Its runs, timed or not, include those on the perfect crystal, and any on an element, but not those behind its hull of competing phases."]}}